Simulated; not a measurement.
{"formula": "C20H20N2NiO10", "space_group": "P-1", "property": "orbital make-up of the electronic states", "method": {"name": "r²SCAN+rVV10, with Löwdin's projections of the states", "program": "our DFT code", "known_error": "In our tests on 61 crystals, our DFT code and VASP agreed within 0.05 eV on a centre and 1 point on a share nine times in ten, but another choice of orbitals often changes a share by 10 to 60% of itself, and typically moves a centre by 0.1 eV, or by 0.3 for an early metal's d and 0.7 for a metal's p."}, "notes": ["Our DFT code projects the states on free atoms' orbitals, made orthogonal by Löwdin's method, and our own script averages over energy, so counts and shares are approximate.", "A shell's centre is the mean energy of the middle 80% of its filled states, over all its element's atoms, and its marks are the means around their 10% and 90% points. Its count includes its share of the bonds, so a formally empty shell has one too.", "Energies are from the valence-band top, and states are counted down to −12 eV. A shell may have gaps between its marks, so its centre is a mean and needn't be a level. Weight in a distant band can pull a mark far out, and the centre too.", "The shares of the highest filled and the lowest empty state are means over any states that are degenerate with them. Those within 0.3 eV can differ, since a flatter band nearby can outweigh that state.", "The rest of the states lies in shells that aren't named, such as most elements' outer s, or in no orbital, as between the atoms. Most metals' empty p shells aren't projected on, so their neighbours' counts and shares take in part of that weight.", "The remaining notes are on the crystal's structure and ground state.", "Without a U, the gap in r²SCAN+rVV10 of a compound with moments on an open d shell can be several times too narrow.", "r²SCAN+rVV10 can choose the wrong magnetic order, or give one to a crystal that really has none."], "caution": "Some of these results are doubtful; see the notes after them.", "values": {"filled_shells": {"N 2p": {"electrons_per_atom": 3.5, "centre_eV": -6.23, "lower_mark_eV": -10.7, "upper_mark_eV": -1.4}, "H 1s": {"electrons_per_atom": 0.5, "centre_eV": -6.6, "lower_mark_eV": -9.6, "upper_mark_eV": -3.4}, "Ni 3d": {"electrons_per_atom": 8.2, "centre_eV": -1.14, "lower_mark_eV": -4.3, "upper_mark_eV": -0.1}, "C 2p": {"electrons_per_atom": 2.6, "centre_eV": -5.05, "lower_mark_eV": -9.4, "upper_mark_eV": -1.1}, "O 2p": {"electrons_per_atom": 4.8, "centre_eV": -4.17, "lower_mark_eV": -8.2, "upper_mark_eV": -1.2}}, "shares_within_0.3_eV_of_the_valence_band_top_percent": {"Ni 3d": 51, "O 2p": 23, "C 2p": 20, "N 2p": 4, "the rest": 2}, "shares_within_0.3_eV_of_the_conduction_band_bottom_percent": {"C 2p": 79, "N 2p": 8, "O 2p": 7, "Ni 3d": 2, "the rest": 4}, "shares_of_the_highest_filled_state_percent": {"O 2p": 46, "Ni 3d": 36, "C 2p": 13, "N 2p": 2, "the rest": 3}, "shares_of_the_lowest_empty_state_percent": {"C 2p": 78, "N 2p": 8, "O 2p": 7, "Ni 3d": 3, "the rest": 5}, "other_spins_edge_below_the_valence_band_top_eV": 0.09, "other_spins_edge_above_the_conduction_band_bottom_eV": 0.03, "top_and_bottom_have_opposite_spins": true}, "structure": {"cell": {"a": 7.017, "b": 8.394, "c": 9.081, "alpha": 108.56, "beta": 109.68, "gamma": 91.56}, "sites": [["N", "2i", 0.2154, 0.4936, 0.3347], ["H", "2i", 0.0728, 0.2765, 0.9461], ["H", "2i", 0.1525, 0.9021, 0.4556], ["H", "2i", 0.2094, 0.3976, 0.2291], ["H", "2i", 0.2551, 0.1686, 0.9608], ["H", "2i", 0.2354, 0.8477, 0.1784], ["H", "2i", 0.3081, 0.2033, 0.3725], ["H", "2i", 0.3149, 0.653, 0.8867], ["H", "2i", 0.3975, 0.9662, 0.1566], ["H", "2i", 0.3964, 0.1479, 0.637], ["H", "2i", 0.3974, 0.3708, 0.8928], ["Ni", "1a", 0, 0, 0], ["C", "2i", 0.1764, 0.6462, 0.3191], ["C", "2i", 0.1849, 0.7803, 0.4674], ["C", "2i", 0.2182, 0.8915, 0.7654], ["C", "2i", 0.227, 0.7535, 0.6148], ["C", "2i", 0.265, 0.4614, 0.4809], ["C", "2i", 0.269, 0.5913, 0.6266], ["C", "2i", 0.3119, 0.3016, 0.4851], ["C", "2i", 0.3166, 0.5554, 0.7752], ["C", "2i", 0.3594, 0.2712, 0.6327], ["C", "2i", 0.3609, 0.3974, 0.7781], ["O", "2i", 0.0717, 0.8605, 0.807], ["O", "2i", 0.1376, 0.6627, 0.1793], ["O", "2i", 0.1632, 0.2219, 0.0186], ["O", "2i", 0.2622, 0.958, 0.1659], ["O", "2i", 0.3497, 0.0236, 0.8358]], "relaxed_in": "r²SCAN+rVV10", "starting_structure": "a measured one from the Crystallography Open Database"}, "ground_state": {"method": "r²SCAN+rVV10", "program": "our DFT code", "energy_above_hull_meV_per_atom": 135, "magnetic_order": "ferromagnetic", "kind_of_order_is_decided_in_this_method": false}, "notes_on_the_results": {"notes": ["What a shell has below the lowest energy that is counted, as in the 2s bands of N, O and F, is left out, so its count can be short. That limit may run through a band here, so the marks and centres of N 2p may depend on it.", "The remaining notes are on the crystal's structure and ground state.", "The magnetic order is undecided, since the lowest states are too close to rank with confidence. The spins lie 7.0 Å or more apart and hardly couple, so they would be paramagnetic at all but the lowest temperatures."]}, "run_times": {"this_property": ["Our DFT code, r²SCAN+rVV10 single point with density of states (53 atoms, 48 k-points, 441-point k-mesh for the density of states, spin-polarised): 5.8 min on 16 vCPUs (Intel Xeon)."]}}